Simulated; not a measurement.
{"formula": "Ru5Al4Si", "space_group": "P4/mmm", "property": "Bader charges", "method": {"name": "r²SCAN, with Bader's analysis of the density", "program": "our DFT code", "known_error": "In our tests on over 100 crystals, our DFT code's and VASP's mean charges of an element differed by 0.01 e in the median, and by about 0.3 e at most, in perchlorates, where our DFT code's match a calculation with all the electrons."}, "notes": ["Sites are numbered by element in the order of the structure's list, and are given only where an element's atoms differ by 0.05 e or more.", "A Bader charge is not an oxidation state: in a salt it's usually smaller, and in an alloy it also counts how the atoms share the space.", "Our own script averages the atoms' charges, and gives any maximum of the density on a bond between two like atoms of a non-metal or metalloid to those atoms.", "Electrons between the atoms, as in an electride, count as an atom's unless the density has a maximum there."], "structure": {"cell": {"a": 2.96, "c": 14.882}, "sites": [["Ru", "1a", 0, 0, 0], ["Ru", "2g", 0, 0, 0.202], ["Ru", "2g", 0, 0, 0.4065], ["Al", "2h", 0.5, 0.5, 0.1004], ["Al", "2h", 0.5, 0.5, 0.3006], ["Si", "1d", 0.5, 0.5, 0.5]], "relaxed_in": "r²SCAN", "starting_structure": "a calculated one from the Alexandria database"}, "values": {"mean_charges_e": {"Ru": -1.83, "Al": 2.08, "Si": 0.79}, "charges_of_unlike_sites_e": {"Ru1": -2.11, "Ru2": -2.15, "Ru3": -1.36}, "mean_basin_volumes_Å3": {"Ru": 20.2, "Al": 4.9, "Si": 9.7}}, "ground_state": {"method": "r²SCAN", "program": "our DFT code", "energy_above_hull_meV_per_atom": 13, "magnetic_order": "none"}, "run_times": {"this_property": ["Our DFT code, r²SCAN single point with Bader charges (10 atoms, 676 k-points): 24 s on 4 vCPUs (AMD EPYC)."]}}